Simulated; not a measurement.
{"fragment": "RhCl3", "formula": "RhCl3", "covered_by": "Cl*, 6 in the cell, or 5.9 a nm²", "face": "RhAl(110)", "about": "Part of a network of reactions for the thermal atomic layer deposition of RhAl on itself. The slab was cut from the crystal at rev-vdW-DF2's lattice (a = 2.990 Å), and is 6.4 Å thick, with its lowest 50% of atoms held and Al and Rh outermost. In rev-vdW-DF2 it had the lowest surface energy of 8 endings of 5 low-index faces that aren't polar, each in its smallest cell, at chemical potentials midway between those of the film's equilibria with its two neighbouring solids. In rev-vdW-DF2's tests of this slab with Cl, CO and an adatom, a finer k-mesh than the energies' moved an energy of adsorption by up to 0.04 eV (2.3%), a wider cell (where the site was the same) by 0.009 eV (0.5%), and more held layers by 0.06 eV (3.7%), where the percentages are of those energies' mean size.", "method": "Plane-wave PAW DFT in our DFT code. rev-vdW-DF2 made the structures and vibrations, from starts that learned potentials proposed, and r²SCAN+rVV10, optB88-vdW and RPBE are single points on those structures. optB88-vdW is close kin to rev-vdW-DF2, so their agreement shows little. RPBE has no dispersion, so it binds large fragments too weakly, to the slab and to each other. A star marks what is adsorbed. Energies are electronic, with no zero-point energy unless they say so. PET-MAD ran with D3 dispersion. The slab is Al32Rh32, with its lowest 32 atoms held, in a cell of 1.01 nm² by 22.5 Å, with a dipole correction. Its k-mesh is 2×2 shifted for structures and 3×3 for energies, which are extrapolated from a Gaussian smearing of 0.2 eV. Each energy had a search for lower electronic states. rev-vdW-DF2's also tested for a magnet, and the other methods have spin only where it found one. In a bond or a structure the slab's atoms are marked (s) and the layer's (l), and z is from the slab's highest atom under the layer alone. Atoms count as bonded within 1.22 times the sum of their covalent radii plus 0.1 Å, and hollows of different stacking aren't told apart. Wavenumbers are with the slab held still, so by the reduced mass the stretch of a bond to one of its atoms is too low, by up to about half where that atom is much the lighter. The layer is held still too, so the stretch of a heavy atom's bond to one of its light atoms can be several times too low. The layer's copies are spectators, and whatever the equation names is added to them. Every structure has that same count, which stay whole on the slab but are arranged anew, and its energy is taken against the layer alone, as its own search arranged it, which needn't be the lowest way. What is added can squeeze the spectators into the rest of a small cell, which can cost more than on a wide face at this coverage. Only a metal atom that is added, bare or in a complex, may bond to spectators, and not if one of its ligands is their like. Any other bond to one counts as another species, and so as another step. Whether such a layer would form, or last at a process's temperature, isn't tested here.", "the_layer_alone_in_rev-vdW-DF2": {"copies_by_their_bonds": {"Cl to 1 Al and 1 Rh": 4, "Cl to 1 Al and 2 Rh": 2}}, "known_errors": ["Against 9 binding energies of H, O and small molecules on Ru, Rh and Ir, derived from measurements, the mean absolute error was 0.33 eV (29% of the mean size) in rev-vdW-DF2, 0.49 (43%) in r²SCAN+rVV10, 0.33 (29%) in optB88-vdW and 0.29 (25%) in RPBE. In rev-vdW-DF2, all of them were too strong. RPBE's error is mostly that of NH₃ and two alkanes, which it binds too weakly or not at all. In rev-vdW-DF2, 7 differences between them of over 0.2 eV (0.61 on average) were 25% off, and 100% had the right sign. So rev-vdW-DF2 missed our pass mark (0.2 eV and 25%, with differences under 50% off and 85% right in sign). Trends between faces are barely tested. No measured case had a halogen, a precursor or a large ligand, or was on Mo or a compound.", "In all 26 whole reactions that were checked against tabulated enthalpies (of metal halides, carbonyls and RuO₄), all four methods put the way from the gaseous precursor to the film too far uphill, by a mean 1.6 to 1.9 eV a molecule (47% to 57% of the mean size). Their spread doesn't show this error, and how it's shared among the steps is unknown.", "That check is of clean faces. Among spectators only two values were checked, water's binding among O on Ru and CO's barrier to burning among O on Rh (with 0.44 of a layer, against the measured 0.5), and the mean absolute error was 0.18 eV (20% of the mean size) in rev-vdW-DF2, 0.33 (37%) in r²SCAN+rVV10, 0.18 (21%) in optB88-vdW and 0.27 (30%) in RPBE. These are too few for a pass.", "A lower arrangement may exist. A fragment that is no step's reactant has seldom had such a start.", "Of 161 random states and tops on covered faces, a search twice as long from another seed found one lower by over 0.1 eV for 29 (18%), by 1.12 eV at most, and only a higher one for 25. It found one for 1 of the 2 that had none.", "In 14 random cases with no spin in the narrower cells, VASP's r²SCAN+rVV10 gave the saddles' heights over their two ends within 0.008 eV of this program's on average (1.0% of their mean size), and 0.04 eV at worst."], "search": "The learned potential PET-MAD relaxed 56 starts, and then 32 changes to the lowest. The starts brought the free molecule down onto the layer or into a hole in it, or took its poses from the clean face, so a lower form may lie behind a barrier. Some were set aside, as it bonded to a spectator (47 starts). Another learned potential relaxed the lowest again. DFT relaxed 5 of the proposed structures.", "reaction": "RhCl3(g) → RhCl3*", "its_energy_eV": {"covered": {"rev-vdW-DF2": -3.19, "r²SCAN+rVV10": -3.26, "optB88-vdW": -3.17, "RPBE": -1.18, "range": "2.08 eV, 77% of their mean size (0.09 eV without RPBE)", "signs": "agree"}, "clean": {"rev-vdW-DF2": -4.64, "r²SCAN+rVV10": -4.97, "optB88-vdW": -4.6, "RPBE": -3.01}}, "rise_from_the_clean_face_eV": {"rev-vdW-DF2": 1.45, "r²SCAN+rVV10": 1.71, "optB88-vdW": 1.43, "RPBE": 1.83, "range": "0.40 eV, 25% of their mean size (0.28 eV without RPBE)", "signs": "agree"}, "in_rev-vdW-DF2": {"bonded": "Rh to 2 Al and 2 Rh; Cl to 1 Rh; Cl to 1 Al and 1 Rh", "bonded_on_the_clean_face": "Rh to 2 Al and 1 Rh; Cl to 1 Rh; Cl to 1 Al and 1 Rh (×2)", "bonds_to_the_slab_Å": {"Rh1–Al(s)": [2.41, 2.51], "Rh1–Rh(s)": [2.83, 2.92], "Cl3–Rh(s)": [2.44], "Cl4–Rh(s)": [2.5], "Cl4–Al(s)": [2.68]}, "own_bonds_Å": {"Rh1–Cl2": 2.29, "Rh1–Cl3": 2.27, "Rh1–Cl4": 2.47}, "bader_charge_e": -1.38, "bader_charges_e": {"Rh1": -0.23, "Cl2": -0.39, "Cl3": -0.33, "Cl4": -0.43}, "work_function_eV": {"the_layer_alone": 5.65, "with_it": 6.3}, "wavenumbers_cm-1": "42 74 94 104 119 132 152 205 212 227 329 343", "to_the_nearest_spectators_Å": ["Cl3–Cl(l) 3.21", "Cl3–Cl(l) 3.29", "Cl3–Cl(l) 3.37"], "structure_Å": "Rh1 0.00 0.00 1.76; Cl2 -0.53 0.11 3.98; Cl3 1.13 -1.93 2.14; Cl4 -0.09 2.46 1.96; Al(s) 0.79 1.15 -0.21; Al(s) -1.09 -1.42 0.00; Rh(s) -1.85 1.00 -0.26; Rh(s) 1.51 -1.38 -0.21; Rh(s) -0.19 3.50 -0.32; Cl(l) 3.77 -3.73 1.81; Cl(l) 0.30 -5.10 1.84; Cl(l) 3.95 -0.09 1.84"}, "doubts": ["Some of these results are doubtful; see the notes after them."], "notes_on_the_results": {"doubts": ["In rev-vdW-DF2 4 of 5 starts of RhCl3* didn't stay as they were. The lowest of those bonded to a spectator, or changed or pushed off one, 0.39 eV below the given state, which may be short-lived.", "In rev-vdW-DF2 3 of 6 starts of RhCl3* on the clean face didn't stay as they were. The lowest of those became RhCl2* + Cl*, 0.70 eV below the given state, which may be short-lived.", "On PET-MAD 102 of 112 starts of RhCl3* on the clean face broke up, so it may split as it lands. Its state is only the lowest that stayed whole."]}, "run_times": ["a search for a fragment's layers with the learned potential PET-MAD (80 atoms): 2,173 s on 16 vCPUs (AMD EPYC).", "anneals by molecular dynamics, and relaxations with a learned potential, and not DFT (70 atoms): 98 s on one shared H100.", "relaxations with a learned potential, and not DFT, 2 runs (70 to 74 atoms): 1 s each on one shared H100.", "rev-vdW-DF2 relaxation of a slab in our DFT code, 9 runs (70 to 74 atoms): 57 to 249 s each on 16 vCPUs (AMD EPYC, Intel Xeon).", "rev-vdW-DF2 single point on a slab in our DFT code, with a search for lower electronic states, 3 runs (70 to 74 atoms): 21 to 215 s each on 16 vCPUs (AMD EPYC).", "a search for a fragment's poses with the learned potential PET-MAD (68 atoms): 1,139 s on 16 vCPUs (Intel Xeon).", "a search for a fragment's poses among spectators with the learned potential PET-MAD (74 atoms): 329 s on 16 vCPUs (AMD EPYC).", "r²SCAN+rVV10 single point on a slab in our DFT code, with a search for lower electronic states, 2 runs (70 to 74 atoms): 87 to 107 s each on 16 vCPUs (AMD EPYC).", "optB88-vdW single point on a slab in our DFT code, with a search for lower electronic states, 2 runs (70 to 74 atoms): 39 to 41 s each on 16 vCPUs (AMD EPYC).", "RPBE single point on a slab in our DFT code, with a search for lower electronic states, 2 runs (70 to 74 atoms): 20 to 28 s each on 16 vCPUs (AMD EPYC).", "rev-vdW-DF2 force constants of an adsorbate by finite differences in our DFT code (74 atoms): 179 s on 16 vCPUs (AMD EPYC)."]}